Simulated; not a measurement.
{"formula": "HfPd12Sn3", "space_group": "P4/mmm", "property": "electric field gradients and quadrupole couplings", "method": {"name": "r²SCAN", "program": "our DFT code", "known_error": "In our tests on 74 crystals, 83 quadrupole couplings of various elements lay typically 10% from the measured ones, and within 25% four times in five, though small ones can be far off."}, "notes": ["The gradients are for atoms at rest. Vzz is the tensor's principal value of largest size. A coupling is the size of eQVzz/h, for the isotope's tabulated quadrupole moment Q (Stone, IAEA, INDC(NDS)-0833, 2021). A site's number counts its element's sites in the structure's order.", "Spin–orbit coupling is left out, which can move the gradients at and beside Hf and Sn. In our tests it moved some heavy elements' by next to nothing, and Bi's in Bi₂Se₃ by over half."], "caution": "Some of these results are doubtful; see the notes after them.", "structure": {"cell": {"a": 3.998, "c": 15.983}, "sites": [["Hf", "1a", 0, 0, 0], ["Pd", "1c", 0.5, 0.5, 0], ["Pd", "1d", 0.5, 0.5, 0.5], ["Pd", "2h", 0.5, 0.5, 0.249], ["Pd", "4i", 0, 0.5, 0.1224], ["Pd", "4i", 0, 0.5, 0.3746], ["Sn", "1b", 0, 0, 0.5], ["Sn", "2g", 0, 0, 0.2505]], "relaxed_in": "r²SCAN", "starting_structure": "a calculated one from the Alexandria database"}, "values": {"sites": {"Hf": {"Vzz_1e21_V_per_m2": 1.54, "asymmetry": 0.0, "Vzz_axis": "along c", "isotope": "177Hf", "quadrupole_coupling_size_MHz": 125, "highest_NQR_line_MHz": 26.9}, "Pd1": {"Vzz_1e21_V_per_m2": -9.18, "asymmetry": 0.0, "isotope": "105Pd", "quadrupole_coupling_size_MHz": 147, "highest_NQR_line_MHz": 44.0}, "Pd2": {"Vzz_1e21_V_per_m2": -8.21, "asymmetry": 0.0, "isotope": "105Pd", "quadrupole_coupling_size_MHz": 131, "highest_NQR_line_MHz": 39.3}, "Pd3": {"Vzz_1e21_V_per_m2": -8.55, "asymmetry": 0.0, "isotope": "105Pd", "quadrupole_coupling_size_MHz": 136, "highest_NQR_line_MHz": 40.9}, "Pd4": {"Vzz_1e21_V_per_m2": -9.09, "asymmetry": 0.08, "isotope": "105Pd", "quadrupole_coupling_size_MHz": 145, "highest_NQR_line_MHz": 43.5}, "Pd5": {"Vzz_1e21_V_per_m2": -8.57, "asymmetry": 0.01, "isotope": "105Pd", "quadrupole_coupling_size_MHz": 137, "highest_NQR_line_MHz": 41.0}, "Sn1": {"Vzz_1e21_V_per_m2": 0.1, "asymmetry": 0.0}, "Sn2": {"Vzz_1e21_V_per_m2": 0.51, "asymmetry": 0.0}}}, "ground_state": {"method": "r²SCAN", "program": "our DFT code", "energy_above_hull_meV_per_atom": 0, "magnetic_order": "none"}, "notes_on_the_results": {"notes": ["The gradient at Pd1, Pd2, Pd3, Pd4 and Pd5 is what is left of large parts that cancel. In our repeats of gradients over 0.3 × 10²¹ V/m² that passed our other checks, our DFT code's and VASP's sizes differed by over a quarter at 3 of 36 sites of Pd and 12 of 55 of Pt.", "At Pd1, Pd2, Pd3, Pd4, Pd5, Sn1 and Sn2, a coarser mesh of k-points may change the gradient by up to a quarter, or by 0.04 × 10²¹ V/m² where it is small."]}, "run_times": {"this_property": ["Our DFT code, r²SCAN single point with electric field gradients (16 atoms, 726 k-points): 12 s on 16 vCPUs (AMD EPYC).", "Our DFT code, r²SCAN single point with electric field gradients (16 atoms, 324 k-points): 45 s on 4 vCPUs (Intel Xeon).", "Together these used 6.2 vCPU-minutes."]}}